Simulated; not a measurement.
{"formula": "YIn(BO3)2", "space_group": "R-3", "property": "electronic permittivity and Born charges", "method": {"name": "HSE06 perturbation theory, with the ions held, on the structure from r²SCAN", "program": "dft", "known_error": "In our tests of HSE06 on 19 crystals without moments, the electronic permittivity was typically 2% from the measured one, and at worst 35% too low."}, "notes": ["The indices and the reflectance, at normal incidence, hold well below the gap and above the vibrations, and the polarisability is by Clausius and Mossotti's relation. A single permittivity is a mean over directions, and the single index and the reflectance follow from the mean electronic permittivity. The principal indices are listed lowest first, and the birefringence is their spread.", "Tensors have x along a and y in the plane of a and b, and a Born tensor is that of the atom at its site's listed position, with a row for each direction of the field.", "The structure's stability wasn't tested in HSE06.", "The remaining notes are on the crystal's structure and ground state.", "The gap in r²SCAN is typically 20 to 30% too narrow, by our tests."], "structure": {"cell": {"a": 4.903, "c": 16.107}, "sites": [["Y", "3a", 0, 0, 0], ["In", "3b", 0, 0, 0.5], ["B", "6c", 0, 0, 0.245], ["O", "18f", 0.0096, 0.2855, 0.2469]], "relaxed_in": "r²SCAN", "starting_structure": "a calculated one, made by putting other elements into a structure from the Materials Project or the Crystallography Open Database and relaxing it with the learned potential PET-OMat"}, "values": {"electronic_permittivity": 3.18, "refractive_index": 1.78, "principal_refractive_indices": [1.723, 1.811, 1.811], "birefringence": 0.088, "reflectance_below_the_gap": 0.079, "electronic_polarisability_Å3_per_formula_unit": 11.2, "electronic_permittivity_tensor": [[3.28, 0, 0], [0, 3.28, 0], [0, 0, 2.97]], "born_charges_e": [{"site": "Y", "mean": 3.93, "tensor": [[3.85, 0.09, 0], [-0.09, 3.85, 0], [0, 0, 4.08]]}, {"site": "In", "mean": 3.47, "tensor": [[3.5, -0.08, 0], [0.08, 3.5, 0], [0, 0, 3.42]]}, {"site": "B", "mean": 2.18, "tensor": [[2.92, 0.08, 0], [-0.08, 2.92, 0], [0, 0, 0.7]]}, {"site": "O", "mean": -1.96, "tensor": [[-2.0, 0.4, 0.42], [0.46, -2.4, 0.17], [0.39, 0.16, -1.49]]}]}, "ground_state": {"method": "r²SCAN", "program": "dft", "energy_above_hull_meV_per_atom": 15, "magnetic_order": "none"}, "run_times": {"this_property": ["HSE06 single point (10 atoms, 25 k-points): 6 s on 16 vCPUs (AMD EPYC).", "HSE06 DFPT permittivity and Born charges with their ground state (10 atoms, 25 k-points, further k-points of its own for the field's response): 18 s on 16 vCPUs (AMD EPYC).", "Together these used 6.4 vCPU-minutes."]}}